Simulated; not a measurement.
{"material": "amorphous SiO₂/largely crystalline HfO₂ with an oxide layer of 50% Ta and 50% Zr, at 10.9×10¹⁴ cations/cm²", "family": "thinner and thicker dipole layers between amorphous silica and largely crystalline hafnia", "design": {"dopant": "Ta", "codopant": "Zr", "share": 50, "cations": 12}, "added_cations_1e14_per_cm2": {"Ta": 5.44, "Zr": 5.44}, "method": "Learned potentials made this structure. NEP89 quenched the two films, and PET-MAD relaxed them, and then, with every mass set to 25 u, melted the middle of the stack at 5000 K, held it at 3200 K for 4.5 ps, cooled it to 1400 K in 9 ps and then to 100 K, and relaxed it. r²SCAN at 500 eV (PAW, Γ point, dipole correction) then relaxed it for up to 12 steps, towards 0.12 eV/Å. Atoms tagged 0 stayed where the potentials put them, and those tagged 2 moved as one body. The undoped stacks' and crystalline oxides' values were calculated beforehand in the DFT code, with the same PAW files. A threshold shift is the vacuum step of a blank, which is the same stack with a layer of HfO₂, less this stack's. The blank's layer has as many cations as this one. What HSE06 adds to the blank is taken from a blank with eight. No cell was tested for whether bonds still join the silica to the hafnia.", "check_against_measurements": "At this dose the method failed its check. With La, Al and Y, mean shifts from the blank were 0.37 V off, where predicting no shift gives 0.29, though the three came out in the measured order. From the stack with no layer, which wasn't the check's zero, they were 0.20 V off. The measured values were interpolated or scaled from other doses, and the other elements and quantities are unchecked at this one. Measured with Ta alone, in other stacks: about +0.1 V from a cap of unknown dose (Sato et al., VLSI Symposium 2008). No measured shift was compared for Zr.", "limits": "There is no silicon channel, gate metal or fixed charge, and the layer was put at the interface by hand. The potentials have no explicit long-range electrostatics. PET-MAD's energies favour large dipoles more than r²SCAN's do, so it probably exaggerates differences between layers. The slab's free faces can set its gap. The melt's height is fixed by an assumed volume for each oxide, which the added thickness mostly repeats.", "note": "This is one small glass. Its step scatters from glass to glass by 0.6 to 1.2 V, depending on the layer, so only the mean of many is a prediction. A state's shares are as the DFT code divides it among the atoms, and another division would give other shares.", "zero_of_the_shifts": "The blank only adds HfO₂ to HfO₂, which should shift nothing, yet its vacuum step lies 0.41 ± 0.05 V from that of the stack with no layer, for an unknown cause. So the zero of these shifts is unsure by about that much, and those from the blank were mostly more negative than the measured ones. This layer's mean shift is negative from the blank and positive from the stack with no layer, so the calculation doesn't show which way it moves a threshold.", "threshold_shift_of_all_cells_V": {"mean": -0.177, "standard_error": 0.065, "cells": 128, "mean_from_the_stack_with_no_layer": 0.232}, "r2SCAN": {"vacuum_step_hafnia_less_silica_eV": -1.542, "slab_gap_eV": 4.045, "highest_filled_state_shares": {"O": 0.96, "Si": 0.01, "Hf": 0.01, "Zr": 0.01, "Ta": 0.01}, "lowest_empty_state_shares": {"O": 0.36, "Si": 0.0, "Hf": 0.1, "Zr": 0.01, "Ta": 0.52}, "threshold_shift_V": -0.709, "largest_force_left_eV_per_angstrom": 0.113, "dopants": {"Ta": {"effective_coordination_number": 5.27, "oxygen_bond_angstrom": 1.959, "share_of_its_oxygens_on_Si": 0.07, "share_of_its_oxygens_on_Hf": 0.63}, "Zr": {"effective_coordination_number": 5.54, "oxygen_bond_angstrom": 2.1, "share_of_its_oxygens_on_Si": 0.2, "share_of_its_oxygens_on_Hf": 0.36}}, "Si_O_Si_bridges": 44, "oxygens_on_one_Si": 8, "O_O_bonds": 0}, "structure_from_the_learned_potentials": {"cell_angstrom": [10.5, 10.5, 31.0], "elements": "O O O O O Si Si Si Si O Si Si O O O O O O O O Si Si O O Si Si O O O O Si O O Si Si O O Si O O Si Si Si Si O Si O O O O O O Si Si O O O Si O O O O O Si O O O O O Si O O Hf O Hf Hf Hf Hf O O O O O O O O O O O Hf O O O O O O O O O O O O O O Hf Hf Hf O O O O O Hf Hf Hf O O O O O Hf Hf Hf Hf Hf Hf O Hf O Hf Hf O O O O O Hf Hf O O Hf O O O O O O O O Zr O Zr O Zr O Zr O O Ta Zr O O Ta O O O Ta Ta O O O O Zr O O O Ta O O O O O Ta", "tags": "011010011110010011100101011000111100001111111011100001110000000000111001221111211121211221222121121212211212212121211212122122221122111121222112111111111111111111111111111111111111111", "positions_angstrom": [[1.5, 6.109, 8.67], [9.121, 9.826, 12.149], [2.472, 7.869, 11.899], [9.453, 1.032, 5.344], [8.632, 7.867, 13.942], [4.208, 8.184, 6.349], [9.647, 2.476, 6.138], [7.991, 8.968, 12.947], [2.057, 8.996, 10.804], [3.516, 9.616, 10.444], [7.394, 4.37, 9.67], [3.072, 6.487, 8.537], [7.533, 4.379, 8.04], [9.829, 5.287, 12.575], [8.498, 3.562, 5.725], [2.8, 2.696, 7.663], [2.023, 1.685, 9.821], [0.874, 4.032, 10.743], [4.97, 6.494, 12.216], [9.347, 2.106, 7.702], [7.524, 4.675, 6.453], [10.061, 4.982, 11.008], [7.769, 8.031, 7.782], [2.452, 2.429, 12.203], [6.704, 9.218, 7.812], [0.346, 7.139, 9.0], [7.113, 8.042, 11.863], [3.265, 4.152, 5.578], [8.193, 6.123, 6.069], [9.105, 8.671, 5.542], [1.324, 2.501, 11.064], [5.072, 2.889, 12.28], [9.307, 0.362, 9.811], [6.279, 2.099, 11.465], [9.963, 10.041, 5.855], [0.976, 9.902, 5.336], [5.645, 8.907, 6.627], [2.952, 1.328, 8.527], [5.714, 0.625, 11.043], [1.378, 4.926, 16.501], [6.55, 6.526, 11.69], [3.412, 6.566, 11.639], [10.074, 0.236, 11.242], [3.74, 2.36, 13.132], [10.041, 6.44, 10.218], [2.338, 2.895, 6.106], [7.484, 1.907, 12.517], [3.65, 6.521, 10.044], [6.733, 5.78, 10.247], [3.351, 7.867, 7.702], [0.69, 3.065, 5.974], [9.98, 10.101, 7.477], [4.397, 5.188, 6.216], [4.92, 10.243, 9.94], [5.885, 9.154, 9.237], [4.598, 6.387, 18.131], [5.934, 4.643, 6.013], [2.359, 10.478, 5.951], [3.961, 5.355, 7.785], [3.424, 9.337, 5.529], [2.252, 0.192, 7.583], [2.692, 1.472, 5.356], [4.458, 0.77, 8.791], [8.807, 7.499, 6.675], [10.143, 7.243, 7.538], [4.354, 6.725, 5.602], [1.165, 8.439, 9.544], [8.84, 4.175, 10.33], [6.572, 3.044, 10.169], [9.003, 0.622, 8.259], [7.481, 0.161, 7.829], [1.045, 10.06, 11.423], [3.874, 4.989, 25.236], [5.024, 3.238, 25.66], [0.283, 10.186, 20.256], [8.148, 5.094, 21.495], [10.3, 0.13, 16.57], [4.569, 0.104, 15.49], [10.274, 3.247, 25.664], [1.491, 10.396, 21.935], [7.45, 7.164, 19.584], [0.814, 0.052, 18.29], [2.582, 3.245, 25.611], [0.893, 6.684, 18.428], [5.344, 4.989, 23.847], [6.745, 3.244, 22.07], [1.451, 6.582, 21.938], [5.343, 8.491, 23.844], [10.27, 10.246, 25.659], [8.055, 8.426, 21.351], [7.828, 10.245, 25.61], [7.87, 8.494, 23.653], [5.345, 1.492, 23.842], [9.676, 8.413, 19.773], [2.579, 10.242, 25.607], [9.216, 10.108, 21.675], [6.699, 3.209, 14.656], [2.623, 1.497, 23.652], [1.78, 1.749, 19.936], [2.621, 8.496, 23.647], [0.897, 3.539, 14.422], [5.021, 10.241, 25.657], [5.019, 6.739, 25.659], [9.732, 1.466, 20.118], [2.915, 4.902, 21.586], [1.209, 10.247, 24.134], [2.908, 1.494, 21.577], [7.872, 4.993, 23.655], [10.27, 6.744, 25.66], [9.14, 4.526, 15.707], [7.827, 6.748, 25.61], [3.996, 5.75, 14.99], [6.463, 3.241, 24.135], [8.265, 1.492, 21.549], [1.212, 3.248, 24.136], [4.39, 1.39, 19.942], [3.707, 3.513, 14.261], [7.874, 1.497, 23.654], [1.469, 3.269, 21.961], [7.831, 3.245, 25.612], [5.533, 3.17, 20.479], [3.872, 8.49, 25.233], [9.122, 8.494, 25.238], [0.208, 3.276, 20.189], [6.458, 6.741, 24.135], [9.125, 4.994, 25.239], [2.578, 6.746, 25.603], [3.877, 1.491, 25.235], [4.061, 3.171, 21.896], [2.284, 1.676, 17.921], [6.46, 10.242, 24.134], [0.093, 8.496, 23.848], [9.216, 3.317, 21.666], [4.077, 10.282, 21.809], [9.168, 1.579, 15.372], [3.606, 0.485, 17.13], [9.126, 1.496, 25.239], [3.106, 8.486, 21.569], [0.095, 1.5, 23.848], [2.623, 4.991, 23.65], [1.208, 6.745, 24.132], [9.3, 7.316, 17.044], [3.156, 3.458, 17.796], [0.093, 4.995, 23.846], [1.644, 8.455, 20.246], [7.166, 9.541, 19.654], [7.172, 5.504, 12.814], [6.723, 6.765, 21.958], [4.752, 8.614, 20.104], [5.568, 4.733, 14.078], [10.461, 1.773, 11.596], [4.961, 7.115, 16.187], [6.518, 6.021, 15.276], [2.131, 5.064, 14.327], [3.974, 0.926, 13.796], [2.748, 5.349, 18.131], [0.658, 9.015, 15.888], [6.757, 4.756, 20.035], [0.107, 3.473, 16.153], [5.501, 6.508, 20.015], [6.504, 8.187, 17.132], [9.71, 5.146, 20.049], [8.048, 8.333, 18.068], [4.547, 8.718, 15.176], [4.232, 4.75, 19.954], [6.819, 1.565, 20.133], [5.601, 10.366, 20.406], [7.498, 1.487, 14.468], [0.464, 6.464, 14.739], [8.683, 10.026, 17.498], [0.226, 3.146, 18.107], [1.128, 1.671, 16.238], [8.823, 5.918, 14.192], [9.343, 6.867, 21.72], [2.632, 7.108, 16.671], [6.324, 0.904, 15.808], [0.74, 7.236, 16.472], [2.656, 5.409, 12.435], [6.658, 10.202, 22.005], [7.231, 10.107, 13.81], [1.696, 4.985, 19.954], [4.018, 6.672, 21.568], [0.323, 6.768, 20.304]]}, "structure_after_r2SCAN": {"cell_angstrom": [10.5, 10.5, 31.0], "elements": "O O O O O Si Si Si Si O Si Si O O O O O O O O Si Si O O Si Si O O O O Si O O Si Si O O Si O O Si Si Si Si O Si O O O O O O Si Si O O O Si O O O O O Si O O O O O Si O O Hf O Hf Hf Hf Hf O O O O O O O O O O O Hf O O O O O O O O O O O O O O Hf Hf Hf O O O O O Hf Hf Hf O O O O O Hf Hf Hf Hf Hf Hf O Hf O Hf Hf O O O O O Hf Hf O O Hf O O O O O O O O Zr O Zr O Zr O Zr O O Ta Zr O O Ta O O O Ta Ta O O O O Zr O O O Ta O O O O O Ta", "tags": "011010011110010011100101011000111100001111111011100001110000000000111001221111211121211221222121121212211212212121211212122122221122111121222112111111111111111111111111111111111111111", "positions_angstrom": [[1.5, 6.109, 8.67], [9.09, 9.808, 12.132], [2.474, 7.878, 11.918], [9.453, 1.032, 5.344], [8.59, 7.836, 13.881], [4.208, 8.184, 6.349], [9.647, 2.476, 6.138], [7.945, 8.945, 12.898], [2.038, 8.992, 10.817], [3.49, 9.608, 10.428], [7.357, 4.35, 9.654], [3.072, 6.487, 8.537], [7.533, 4.379, 8.04], [9.814, 5.24, 12.538], [8.498, 3.562, 5.725], [2.8, 2.696, 7.663], [1.995, 1.657, 9.803], [0.836, 4.011, 10.676], [4.954, 6.474, 12.194], [9.347, 2.106, 7.702], [7.524, 4.675, 6.453], [10.027, 4.951, 10.969], [7.769, 8.031, 7.782], [2.414, 2.446, 12.163], [6.704, 9.218, 7.812], [0.337, 7.129, 9.0], [7.078, 8.026, 11.805], [3.265, 4.152, 5.578], [8.193, 6.123, 6.069], [9.105, 8.671, 5.542], [1.289, 2.49, 11.024], [5.031, 2.884, 12.226], [9.298, 0.352, 9.807], [6.24, 2.083, 11.424], [9.963, 10.041, 5.855], [0.976, 9.902, 5.336], [5.645, 8.907, 6.627], [2.952, 1.328, 8.527], [5.683, 0.602, 11.035], [1.322, 4.877, 16.406], [6.524, 6.507, 11.648], [3.398, 6.573, 11.626], [10.055, 0.223, 11.24], [3.703, 2.346, 13.079], [10.014, 6.407, 10.191], [2.338, 2.895, 6.106], [7.45, 1.892, 12.467], [3.651, 6.547, 10.037], [6.691, 5.765, 10.203], [3.351, 7.867, 7.702], [0.69, 3.065, 5.974], [9.98, 10.101, 7.477], [4.397, 5.188, 6.216], [4.898, 10.222, 9.928], [5.873, 9.141, 9.229], [4.562, 6.348, 18.022], [5.934, 4.643, 6.013], [2.359, 10.478, 5.951], [3.961, 5.355, 7.785], [3.424, 9.337, 5.529], [2.252, 0.192, 7.583], [2.692, 1.472, 5.356], [4.458, 0.77, 8.791], [8.807, 7.499, 6.675], [10.143, 7.243, 7.538], [4.354, 6.725, 5.602], [1.143, 8.425, 9.568], [8.793, 4.142, 10.324], [6.523, 3.024, 10.125], [9.003, 0.622, 8.259], [7.481, 0.161, 7.829], [1.025, 10.05, 11.446], [3.861, 4.947, 25.108], [5.011, 3.196, 25.533], [0.251, 10.142, 20.14], [8.124, 5.058, 21.357], [10.269, 0.09, 16.451], [4.529, 0.058, 15.402], [10.261, 3.206, 25.537], [1.485, 10.351, 21.807], [7.421, 7.122, 19.476], [0.764, 0.025, 18.175], [2.569, 3.204, 25.483], [0.885, 6.648, 18.315], [5.331, 4.948, 23.719], [6.72, 3.196, 21.932], [1.434, 6.546, 21.814], [5.33, 8.449, 23.716], [10.257, 10.205, 25.532], [8.024, 8.383, 21.227], [7.815, 10.204, 25.482], [7.857, 8.453, 23.525], [5.332, 1.451, 23.714], [9.655, 8.366, 19.637], [2.566, 10.201, 25.479], [9.194, 10.061, 21.546], [6.642, 3.171, 14.6], [2.61, 1.456, 23.524], [1.747, 1.71, 19.828], [2.608, 8.455, 23.52], [0.869, 3.504, 14.332], [5.008, 10.2, 25.529], [5.006, 6.698, 25.531], [9.702, 1.427, 20.011], [2.899, 4.863, 21.462], [1.196, 10.206, 24.006], [2.888, 1.454, 21.452], [7.859, 4.952, 23.527], [10.257, 6.702, 25.533], [9.088, 4.449, 15.604], [7.814, 6.706, 25.482], [3.971, 5.728, 14.898], [6.449, 3.2, 24.007], [8.236, 1.45, 21.418], [1.199, 3.206, 24.008], [4.352, 1.344, 19.812], [3.673, 3.486, 14.219], [7.861, 1.455, 23.526], [1.454, 3.228, 21.839], [7.818, 3.203, 25.484], [5.504, 3.13, 20.342], [3.858, 8.449, 25.105], [9.109, 8.453, 25.11], [0.178, 3.236, 20.082], [6.445, 6.7, 24.008], [9.112, 4.952, 25.111], [2.564, 6.705, 25.475], [3.864, 1.45, 25.108], [4.045, 3.126, 21.765], [2.246, 1.63, 17.818], [6.447, 10.201, 24.007], [0.08, 8.455, 23.72], [9.186, 3.283, 21.539], [4.075, 10.252, 21.704], [9.118, 1.541, 15.302], [3.556, 0.417, 17.039], [9.112, 1.455, 25.111], [3.088, 8.462, 21.439], [0.082, 1.458, 23.72], [2.61, 4.95, 23.522], [1.194, 6.704, 24.004], [9.267, 7.251, 16.93], [3.115, 3.411, 17.694], [0.08, 4.954, 23.718], [1.621, 8.42, 20.129], [7.148, 9.505, 19.539], [7.154, 5.476, 12.752], [6.7, 6.726, 21.837], [4.706, 8.588, 19.971], [5.536, 4.702, 14.0], [10.439, 1.761, 11.586], [4.931, 7.084, 16.09], [6.49, 5.972, 15.199], [2.095, 5.032, 14.259], [3.944, 0.903, 13.72], [2.718, 5.304, 18.023], [0.65, 8.987, 15.776], [6.723, 4.72, 19.918], [0.068, 3.416, 16.049], [5.469, 6.47, 19.888], [6.482, 8.135, 17.029], [9.676, 5.11, 19.924], [8.029, 8.289, 17.955], [4.503, 8.676, 15.067], [4.205, 4.717, 19.838], [6.789, 1.52, 20.006], [5.574, 10.327, 20.286], [7.44, 1.453, 14.417], [0.424, 6.424, 14.65], [8.657, 9.975, 17.372], [0.202, 3.083, 18.004], [1.104, 1.624, 16.122], [8.792, 5.885, 14.141], [9.322, 6.836, 21.593], [2.598, 7.051, 16.547], [6.266, 0.876, 15.765], [0.708, 7.212, 16.367], [2.628, 5.389, 12.368], [6.64, 10.159, 21.878], [7.158, 10.071, 13.752], [1.661, 4.943, 19.847], [3.991, 6.643, 21.441], [0.3, 6.724, 20.188]]}, "run_times": ["melt and quench of 2 cells with the learned potential PET-MAD, 64 runs (183 atoms): 2,191 to 5,471 s each on 4 vCPUs (AMD EPYC, Intel Xeon).", "r²SCAN relaxation, 128 runs (183 atoms): 156 to 1,100 s each on 16 vCPUs (AMD EPYC, Intel Xeon).", "HSE06 single point, 4 runs (183 atoms): 549 to 808 s each on 16 vCPUs (AMD EPYC)."]}